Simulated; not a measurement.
{"formula": "LiSc2NbN4", "space_group": "Fmm2", "property": "refractive index and optical absorption", "method": {"name": "r²SCAN by independent particles, moved to HSE06's gap, without excitons, local fields, phonons or spin–orbit coupling", "program": "dft", "known_error": "In our tests on 54 crystals with direct gaps over 1.2 eV, it missed the refractive index measured below the gap by 3% on average, while Abbe numbers were about a quarter too high, and absorption near the edge was often only half the measured."}, "notes": ["The onsets share the error of HSE06's gap. In our tests on 150 semiconductors to which it gave 1 to 4 eV, HSE06 missed the measured gap by 0.3 eV on average, and was up to about 1 eV too narrow in ionic ones.", "Coordinates of k are in the reciprocal axes of the conventional cell."], "caution": "Some of these results are doubtful; see the notes after them.", "structure": {"cell": {"a": 6.215, "b": 9.044, "c": 6.221}, "sites": [["Li", "4a", 0, 0, 0], ["Sc", "8b", 0.25, 0.25, 0.2488], ["Nb", "4a", 0, 0, 0.4674], ["N", "8c", 0, 0.2284, 0.5023], ["N", "8d", 0.2411, 0, 0.263]], "relaxed_in": "r²SCAN", "starting_structure": "a calculated one from the Alexandria database"}, "values": {"refractive_index_at_long_wavelengths": 2.88, "electronic_permittivity": 8.3, "refractive_index_at_589_nm": 3.21, "refractive_index_at_589_nm_by_polarisation": {"along a": 3.36, "along b": 3.1, "along c": 3.17}, "birefringence_at_long_wavelengths": 0.139, "birefringence_at_589_nm": 0.255, "abbe_number": null, "onset_of_direct_absorption_at_1_per_μm_eV": 2.17, "onset_above_band_gap_eV": 0.56, "onset_of_direct_absorption_at_10_per_μm_eV": 2.91, "direct_absorption_at_589_nm_per_μm": 0.42, "efficiency_of_an_ideal_solar_cell_0.5_μm_thick_by_direct_absorption_percent": 13.1}, "ground_state": {"method": "r²SCAN", "program": "dft", "energy_above_hull_meV_per_atom": 2, "magnetic_order": "none"}, "notes_on_the_results": {"notes": ["Every transition is moved up by 0.65 eV, which makes the least direct gap 2.04 eV, as in HSE06. The band gap in HSE06 is 1.61 eV, and without phonons nothing is absorbed between the two.", "The transition across r²SCAN's least direct gap, at a point near k = (0.01, 0.11, 0), is weak: its Kane energy 2|p|²/m is 0.15 eV, as a mean over polarisations (0.00 along a, 0.01 along b and 0.44 along c). The first transition at that point whose mean Kane energy is 1 eV or more lies 0.84 eV higher.", "Some polarisation reaches 1 per μm at 2.09 eV, and at 2.66 eV all of them do, a spread of 0.57 eV. By axis, it is first reached at 2.16 eV along a, 2.66 eV along b and 2.09 eV along c.", "Up to 9 eV, the mean ε₂, smoothed by 0.1 eV, has peaks of 11 at 3.8 eV, 8.8 at 5.9 eV and 7.7 at 7.3 eV.", "Light of 589 nm lies above the direct gap, so the index there is the real part of a complex one, which we haven't tested and which can change fast with the wavelength. The mean index rises by 0.2837 from 656 to 486 nm, for an Abbe number of 7.8, which doesn't count, since the crystal absorbs at or near those wavelengths.", "Sunlight (AM1.5G) offers 25.3 mA/cm² above the band gap of 1.61 eV, of which a film 500 nm thick on a mirror, with no reflection at its front, absorbs 11.1 by direct transitions. With only the radiative loss of a perfect absorber with that gap, a film's efficiency would be 13.1%. With so indirect a gap a real film also absorbs with a phonon's help, as silicon does, and could be far more efficient.", "The remaining notes are on the crystal's structure and ground state.", "At its size, the gap in r²SCAN is typically 20 to 40% too narrow, by our tests, and can be under half the real one."]}, "run_times": {"this_property": ["HSE06 single point with band energies (8 atoms, 180 k-points, bands at 8 k-points): 23 s on 16 vCPUs (Intel Xeon).", "r²SCAN single point with independent-particle optics (8 atoms, 400 k-points, 200-point k-mesh for the optics, 66 bands, k·p interpolation between the k-points): 69 s on 4 vCPUs (Intel Xeon).", "r²SCAN single point with independent-particle optics (8 atoms, 400 k-points, 1 k-point for the optics, 26 empty bands): 29 s on 4 vCPUs (Intel Xeon).", "Together these used 13 vCPU-minutes."]}}